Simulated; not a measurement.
{"formula": "Sr2CaRuO6", "space_group": "P2_1/c", "property": "relaxed structure and formation energy", "method": {"name": "r²SCAN", "program": "dft", "known_error": "On oxides and halides in our tests, it missed measured formation enthalpies by 0.07 eV per atom and volumes by 1% on average. Its competing phases and elements may have used any of our builds. Put on one zero, their energies agreed within 0.13 meV per atom in nine of ten, but about one magnetic run in fifty ended in another state."}, "notes": ["A learned potential took the relaxation's first steps, and DFT finished it. No distortion of lower symmetry was looked for, except any that an order of spins or orbitals brings, so the crystal may be unstable against one.", "The hull is built from a list of measured and predicted phases of these elements, in the same method. Most of those were relaxed by a learned potential and then loosely by DFT, which in a few left the potential's cell as it was.", "In our tests the cohesive energies of 22 transition metals missed by 0.4 eV per atom on average, and a compound carries its elements' errors in proportion.", "The states at the Fermi level are averaged over about 0.1 eV.", "A label such as O1 counts that element's sites, in the structure's order.", "The formation energy is relative to fcc Sr (ferromagnetic in r²SCAN, unlike the real metal; the moments lower that metal by about 8 meV per Sr atom), fcc Ca, hcp Ru and O₂ molecules.", "Our list of phases has no other structure of this formula, so none was compared.", "Without a U, r²SCAN can turn an insulating oxide or halide with moments into a metal.", "The calculation leaves out spin–orbit coupling, which is strong on Ru, and can change or remove the moments, and with them the order and any gap.", "r²SCAN can give a metal moments that are too large, or that the real one lacks, and can choose the wrong order."], "caution": "Some of these results are doubtful; see the notes after them.", "structure": {"cell": {"a": 5.737, "b": 5.834, "c": 9.93, "beta": 124.93}, "sites": [["Sr", "4e", 0.2594, 0.0438, 0.7492], ["Ca", "2a", 0, 0, 0], ["Ru", "2d", 0.5, 0, 0.5], ["O", "4e", 0.1952, 0.0215, 0.2724], ["O", "4e", 0.2721, 0.6906, 0.0402], ["O", "4e", 0.3584, 0.2329, 0.0436]], "relaxed_in": "r²SCAN", "before_relaxation": {"source": "a calculated one from the Alexandria database", "space_group": "P2_1/c", "cell": {"a": 5.784, "b": 5.921, "c": 10.028, "beta": 124.82}, "sites": [["Sr", "4e", 0.2601, 0.047, 0.7493], ["Ca", "2a", 0, 0, 0], ["Ru", "2d", 0.5, 0, 0.5], ["O", "4e", 0.1904, 0.0254, 0.272], ["O", "4e", 0.2702, 0.6884, 0.0408], ["O", "4e", 0.3629, 0.2302, 0.0468]]}}, "values": {"formation_energy_eV_per_atom": -2.409, "energy_above_hull_meV_per_atom": 0, "cohesive_energy_eV_per_atom": 5.31, "band_gap_eV": 0.0, "states_at_fermi_level_per_eV_per_atom": 0.47, "unenhanced_sommerfeld_coefficient_mJ_per_K2_per_mol_of_atoms": 1.11, "density_g_per_cm3": 5.03, "volume_Å3_per_atom": 13.62, "magnetic_order": "ferromagnetic", "kind_of_order_is_decided_in_this_method": false, "net_moment_μB_per_formula_unit": 2.0, "dimensions_of_bonding": 3, "is_polar": false, "nearest_neighbours_Å": {"Ru–O": 1.91, "Ca–O": 2.26, "Sr–O": 2.52}, "neighbours": {"Sr": "8 O at 2.52 to 2.87 Å [2 more O at 3.28 to 3.34 Å]", "Ca": "6 O (2 at 2.26, 2 at 2.27 and 2 at 2.29 Å) [CaO₆ octahedron]", "Ru": "6 O (2 at 1.91 and 4 at 1.92 Å) [RuO₆ octahedron]", "O1": "1 Ru at 1.91 Å, 1 Ca at 2.26 Å and 2 Sr at 2.52 and 2.59 Å", "O2": "1 Ru at 1.92 Å, 1 Ca at 2.27 Å and 3 Sr (1 at 2.52, 1 at 2.75 and 1 at 2.87 Å)", "O3": "1 Ru at 1.92 Å, 1 Ca at 2.29 Å and 3 Sr (1 at 2.55, 1 at 2.74 and 1 at 2.86 Å)"}, "shortest_distances_of_other_pairs_Å": {"Sr–Ca": 3.35, "Sr–Ru": 3.35}, "lowest_mixture_of_other_formulas": [{"formula": "Sr3CaRu2O9", "space_group": "P2_1/c", "share_of_atoms": 0.75, "formation_energy_eV_per_atom": -2.361, "structure_is_from": "the Materials Project"}, {"formula": "SrO2", "space_group": "C2/c", "share_of_atoms": 0.15, "formation_energy_eV_per_atom": -2.097, "structure_is_from": "OQMD"}, {"formula": "CaO", "space_group": "Fm-3m", "share_of_atoms": 0.1, "formation_energy_eV_per_atom": -3.219, "structure_is_from": "the Materials Project"}], "energy_above_that_mixture_meV_per_atom": -2}, "notes_on_the_results": {"notes": ["Another state ties with parallel spins, which are shown by convention.", "Through its 8 O, Sr shares faces with 1 Ca and 1 Ru, edges with 4 Sr, 2 Ca and 2 Ru, and corners with 6 Sr, 1 Ca and 1 Ru. Through its 6 O, Ca shares faces with 2 Sr, edges with 4 Sr, and corners with 2 Sr and 6 Ru. Through its 6 O, Ru shares faces with 2 Sr, edges with 4 Sr, and corners with 2 Sr and 6 Ca.", "The SrO₂ in the mixture lies 9 meV per atom below a measured form, which is in space group I4/mmm (COD 1010114).", "The relaxed crystal is itself among the listed phases, one from Alexandria.", "The magnetic order is undecided, since the lowest states are too close to rank with confidence."]}, "run_times": {"relaxation_and_ground_state": ["The learned potential PET-MAD, first guess at the structure, which DFT may not use (20 atoms): 11 s on 4 vCPUs (AMD EPYC).", "r²SCAN single point, 2 runs (20 atoms): 22 s (96 k-points, light settings) and 26 s (36 k-points, spin-polarised) on 4 vCPUs (AMD EPYC).", "r²SCAN single point, 15 runs (spin-polarised): from 11 s (20 atoms, 96 k-points, light settings) to 60 s (40 atoms, 168 k-points) on 16 vCPUs (AMD EPYC), summing to 6.9 min.", "r²SCAN relaxation, 3 runs (spin-polarised): from 30 s (20 atoms, 150 k-points, 6 steps) to 1.7 min (40 atoms, 80 k-points, 7 steps) on 16 vCPUs (AMD EPYC), summing to 3.0 min.", "r²SCAN single point with band energies, 2 runs (20 atoms, 336 k-points, spin-polarised): 36 s (bands at 35 k-points) and 75 s (bands at 226 k-points) on 16 vCPUs (AMD EPYC).", "Together these used 3.2 vCPU-hours."]}}